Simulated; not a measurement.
{"material": "amorphous Sc₀.₈Al₀.₂O₁.₅ on 4H-SiC", "family": "amorphous insulators on GaN and silicon carbide", "design": {"channel": "4H-SiC", "host": "Sc", "guest": "Al", "share": 0.2, "nitrogen": 0}, "what": "one periodic stack of amorphous Sc₀.₈Al₀.₂O₁.₅ and 4H-SiC(0001), with two interfaces", "formula": "Al8Sc32C120H24O72Si120", "method": "Quenched from the melt with the learned potential PET-MAD, and partly relaxed in r²SCAN with the channel's inner planes held. The barriers use this stack's line-up, HSE06 edges for the channel, and dielectric-dependent PBE0 edges for the vibrating glass. The channel is two mirrored halves, whose backs are capped with hydrogen and face each other across a gap.", "check_against_measurements": {"summary": "Barriers for holes were compared with 18 photoemission values from three groups, mostly of simple oxides on GaN. A change of insulator within one group's values was 0.63 eV off, against 1.03 eV for predicting no change, but among the metal oxides alone it was hardly better than predicting no change. Barriers for electrons failed the same check (1.6 eV off, no better than no change), and oxynitrides, the interface's own dipole and the other properties are unchecked.", "properties": {"barrier for holes": {"bar": "missed, with an error in a change of 0.63 eV, where 0.5 was allowed and predicting no change gives 1.03", "least_change_taken_as_resolved": "0.65 eV"}}, "failed": {"barrier for electrons": "an error in a change of 1.63 eV, against a bar of 0.50 and 1.60 for predicting no change"}}, "known_limit": "Against 12 measured cases on GaN and SiC, ten of this method's conduction edges were within about 0.8 eV, as often high as low. MgO's was about 3 eV too low, and that of an oxide of Al and Ti 1.5 eV too high. So a change in the barrier for electrons between insulators was no better than predicting none.", "caveats": ["By our own rule, a cell is partly crystallised if its cations' strongest Bragg peak is over half a perfect crystal's. Glassy ones have 0.15 to 0.4 of it, and some lie between.", "The hybrid's gaps of these glasses can miss those of real films by about 2 eV either way. Silica's is 9.9 eV against a measured 8.9 (Afanas'ev and Stesmans, 2000), and MgO's barriers on GaN are 2.3 eV for holes and 0.1 for electrons, against a measured 1.2 and 2.8 (Supardan and colleagues, 2019)."], "quench_ps": 13.8, "partly_crystallised": false, "strongest_bragg_peak_of_the_cations": 0.335, "barriers_ev": {"electrons": 0.635, "holes": 2.265}, "r2scan_gap_at_one_k_point_ev": 2.967, "largest_force_left_ev_angstrom": 0.046, "structure_from_learned_potential": {"lattice_angstrom": [[9.228, 5.328, 0.0], [-9.228, 5.328, 0.0], [0.0, 0.0, 43.655]], "sites_fractional": [["Si", 0.0002, 0.4984, 0.6287], ["Si", 0.1688, 0.8333, 0.6284], ["Si", 0.0011, 0.9992, 0.628], ["Si", 0.1664, 0.3336, 0.6282], ["Si", 0.3351, 0.6664, 0.6279], ["Si", 0.3357, 0.166, 0.6285], ["Si", 0.5011, 0.5041, 0.6288], ["Si", 0.6654, 0.8331, 0.6274], ["Si", 0.4994, 0.9988, 0.6272], ["Si", 0.6684, 0.336, 0.6282], ["Si", 0.8332, 0.6676, 0.6284], ["Si", 0.8321, 0.1653, 0.6277], ["C", 0.1671, 0.6652, 0.6142], ["C", 0.3344, 0.9996, 0.6128], ["C", 0.1678, 0.1668, 0.6143], ["C", 0.3335, 0.4994, 0.6136], ["C", 0.5001, 0.8332, 0.613], ["C", 0.5012, 0.3363, 0.6146], ["C", 0.6674, 0.668, 0.6133], ["C", 0.8334, 0.9994, 0.6137], ["C", 0.6666, 0.1674, 0.6139], ["C", 0.8351, 0.5017, 0.6139], ["C", 0.0009, 0.8327, 0.6141], ["C", 0.9987, 0.3316, 0.6135], ["Si", 0.1667, 0.6663, 0.5706], ["Si", 0.3334, 0.9998, 0.57], ["Si", 0.1669, 0.1667, 0.5705], ["Si", 0.3334, 0.4997, 0.5703], ["Si", 0.4997, 0.8331, 0.5699], ["Si", 0.5001, 0.334, 0.5707], ["Si", 0.6667, 0.6668, 0.5702], ["Si", 0.8334, 0.9999, 0.5702], ["Si", 0.6665, 0.167, 0.5702], ["Si", 0.8338, 0.5005, 0.5704], ["Si", 0.0002, 0.8332, 0.5705], ["Si", 0.9996, 0.333, 0.5702], ["C", 0.1667, 0.5, 0.5558], ["C", 0.3333, 0.8333, 0.5558], ["C", 0.1667, 1.0, 0.5558], ["C", 0.3333, 0.3333, 0.5558], ["C", 0.5, 0.6667, 0.5558], ["C", 0.5, 0.1667, 0.5558], ["C", 0.6667, 0.5, 0.5558], ["C", 0.8333, 0.8333, 0.5558], ["C", 0.6667, 1.0, 0.5558], ["C", 0.8333, 0.3333, 0.5558], ["C", 0.0, 0.6667, 0.5558], ["C", 0.0, 0.1667, 0.5558], ["Si", 0.1667, 0.5, 0.5124], ["Si", 0.3333, 0.8333, 0.5124], ["Si", 0.1667, 1.0, 0.5124], ["Si", 0.3333, 0.3333, 0.5124], ["Si", 0.5, 0.6667, 0.5124], ["Si", 0.5, 0.1667, 0.5124], ["Si", 0.6667, 0.5, 0.5124], ["Si", 0.8333, 0.8333, 0.5124], ["Si", 0.6667, 1.0, 0.5124], ["Si", 0.8333, 0.3333, 0.5124], ["Si", 0.0, 0.6667, 0.5124], ["Si", 0.0, 0.1667, 0.5124], ["C", 0.1667, 0.6667, 0.4979], ["C", 0.3333, 0.0, 0.4979], ["C", 0.1667, 0.1667, 0.4979], ["C", 0.3333, 0.5, 0.4979], ["C", 0.5, 0.8333, 0.4979], ["C", 0.5, 0.3333, 0.4979], ["C", 0.6667, 0.6667, 0.4979], ["C", 0.8333, 0.0, 0.4979], ["C", 0.6667, 0.1667, 0.4979], ["C", 0.8333, 0.5, 0.4979], ["C", 0.0, 0.8333, 0.4979], ["C", 0.0, 0.3333, 0.4979], ["Si", 0.1667, 0.6667, 0.4547], ["Si", 0.3333, 0.0, 0.4547], ["Si", 0.1667, 0.1667, 0.4547], ["Si", 0.3333, 0.5, 0.4547], ["Si", 0.5, 0.8333, 0.4547], ["Si", 0.5, 0.3333, 0.4547], ["Si", 0.6667, 0.6667, 0.4547], ["Si", 0.8333, 0.0, 0.4547], ["Si", 0.6667, 0.1667, 0.4547], ["Si", 0.8333, 0.5, 0.4547], ["Si", 0.0, 0.8333, 0.4547], ["Si", 0.0, 0.3333, 0.4547], ["C", 1.0, 0.5, 0.4404], ["C", 0.1667, 0.8333, 0.4404], ["C", 0.0, 0.0, 0.4404], ["C", 0.1667, 0.3333, 0.4404], ["C", 0.3333, 0.6667, 0.4404], ["C", 0.3333, 0.1667, 0.4404], ["C", 0.5, 0.5, 0.4404], ["C", 0.6667, 0.8333, 0.4404], ["C", 0.5, 1.0, 0.4404], ["C", 0.6667, 0.3333, 0.4404], ["C", 0.8333, 0.6667, 0.4404], ["C", 0.8333, 0.1667, 0.4404], ["Si", 1.0, 0.5, 0.397], ["Si", 0.1667, 0.8333, 0.397], ["Si", 0.0, 0.0, 0.397], ["Si", 0.1667, 0.3333, 0.397], ["Si", 0.3333, 0.6667, 0.397], ["Si", 0.3333, 0.1667, 0.397], ["Si", 0.5, 0.5, 0.397], ["Si", 0.6667, 0.8333, 0.397], ["Si", 0.5, 1.0, 0.397], ["Si", 0.6667, 0.3333, 0.397], ["Si", 0.8333, 0.6667, 0.397], ["Si", 0.8333, 0.1667, 0.397], ["C", 0.1667, 0.6667, 0.3826], ["C", 0.3333, 0.0, 0.3826], ["C", 0.1667, 0.1667, 0.3826], ["C", 0.3333, 0.5, 0.3826], ["C", 0.5, 0.8333, 0.3826], ["C", 0.5, 0.3333, 0.3826], ["C", 0.6667, 0.6667, 0.3826], ["C", 0.8333, 0.0, 0.3826], ["C", 0.6667, 0.1667, 0.3826], ["C", 0.8333, 0.5, 0.3826], ["C", 0.0, 0.8333, 0.3826], ["C", 0.0, 0.3333, 0.3826], ["H", 0.1667, 0.6667, 0.3581], ["H", 0.3333, 0.0, 0.3581], ["H", 0.1667, 0.1667, 0.3581], ["H", 0.3333, 0.5, 0.3581], ["H", 0.5, 0.8333, 0.3581], ["H", 0.5, 0.3333, 0.3581], ["H", 0.6667, 0.6667, 0.3581], ["H", 0.8333, 0.0, 0.3581], ["H", 0.6667, 0.1667, 0.3581], ["H", 0.8333, 0.5, 0.3581], ["H", 0.0, 0.8333, 0.3581], ["H", 0.0, 0.3333, 0.3581], ["Si", 0.0025, 0.5055, 0.0007], ["Si", 0.1678, 0.8343, 0.0007], ["Si", 0.0001, 0.0022, 0.9984], ["Si", 0.1689, 0.3376, 0.0003], ["Si", 0.3332, 0.6693, 0.0011], ["Si", 0.3339, 0.1683, 0.9991], ["Si", 0.5003, 0.502, 0.9995], ["Si", 0.6703, 0.8373, 0.9994], ["Si", 0.5012, 0.0057, 0.9992], ["Si", 0.6681, 0.3369, 0.9983], ["Si", 0.8339, 0.671, 0.0001], ["Si", 0.8331, 0.1692, 0.9992], ["C", 0.1679, 0.6689, 0.0154], ["C", 0.3341, 0.0026, 0.0142], ["C", 0.1679, 0.1693, 0.0135], ["C", 0.3353, 0.5036, 0.0146], ["C", 0.5014, 0.8374, 0.0136], ["C", 0.5014, 0.3353, 0.0135], ["C", 0.6659, 0.669, 0.0141], ["C", 0.8347, 0.0038, 0.014], ["C", 0.6676, 0.1707, 0.0135], ["C", 0.8334, 0.5017, 0.014], ["C", 0.0019, 0.8367, 0.0142], ["C", 0.0001, 0.3357, 0.014], ["Si", 0.1667, 0.6669, 0.0582], ["Si", 0.3335, 0.0006, 0.0575], ["Si", 0.1668, 0.1668, 0.0571], ["Si", 0.3339, 0.5006, 0.0578], ["Si", 0.5005, 0.8343, 0.0573], ["Si", 0.5005, 0.3336, 0.0572], ["Si", 0.6663, 0.6671, 0.0574], ["Si", 0.8336, 0.0007, 0.0573], ["Si", 0.6668, 0.1675, 0.0572], ["Si", 0.833, 0.4999, 0.0574], ["Si", 0.0003, 0.8342, 0.0574], ["Si", 0.9997, 0.3334, 0.0575], ["C", 0.1667, 0.5, 0.072], ["C", 0.3333, 0.8333, 0.072], ["C", 0.1667, 1.0, 0.072], ["C", 0.3333, 0.3333, 0.072], ["C", 0.5, 0.6667, 0.072], ["C", 0.5, 0.1667, 0.072], ["C", 0.6667, 0.5, 0.072], ["C", 0.8333, 0.8333, 0.072], ["C", 0.6667, 1.0, 0.072], ["C", 0.8333, 0.3333, 0.072], ["C", 0.0, 0.6667, 0.072], ["C", 0.0, 0.1667, 0.072], ["Si", 0.1667, 0.5, 0.1154], ["Si", 0.3333, 0.8333, 0.1154], ["Si", 0.1667, 1.0, 0.1154], ["Si", 0.3333, 0.3333, 0.1154], ["Si", 0.5, 0.6667, 0.1154], ["Si", 0.5, 0.1667, 0.1154], ["Si", 0.6667, 0.5, 0.1154], ["Si", 0.8333, 0.8333, 0.1154], ["Si", 0.6667, 1.0, 0.1154], ["Si", 0.8333, 0.3333, 0.1154], ["Si", 0.0, 0.6667, 0.1154], ["Si", 0.0, 0.1667, 0.1154], ["C", 0.1667, 0.6667, 0.1298], ["C", 0.3333, 0.0, 0.1298], ["C", 0.1667, 0.1667, 0.1298], ["C", 0.3333, 0.5, 0.1298], ["C", 0.5, 0.8333, 0.1298], ["C", 0.5, 0.3333, 0.1298], ["C", 0.6667, 0.6667, 0.1298], ["C", 0.8333, 0.0, 0.1298], ["C", 0.6667, 0.1667, 0.1298], ["C", 0.8333, 0.5, 0.1298], ["C", 0.0, 0.8333, 0.1298], ["C", 0.0, 0.3333, 0.1298], ["Si", 0.1667, 0.6667, 0.173], ["Si", 0.3333, 0.0, 0.173], ["Si", 0.1667, 0.1667, 0.173], ["Si", 0.3333, 0.5, 0.173], ["Si", 0.5, 0.8333, 0.173], ["Si", 0.5, 0.3333, 0.173], ["Si", 0.6667, 0.6667, 0.173], ["Si", 0.8333, 0.0, 0.173], ["Si", 0.6667, 0.1667, 0.173], ["Si", 0.8333, 0.5, 0.173], ["Si", 0.0, 0.8333, 0.173], ["Si", 0.0, 0.3333, 0.173], ["C", 1.0, 0.5, 0.1873], ["C", 0.1667, 0.8333, 0.1873], ["C", 0.0, 0.0, 0.1873], ["C", 0.1667, 0.3333, 0.1873], ["C", 0.3333, 0.6667, 0.1873], ["C", 0.3333, 0.1667, 0.1873], ["C", 0.5, 0.5, 0.1873], ["C", 0.6667, 0.8333, 0.1873], ["C", 0.5, 1.0, 0.1873], ["C", 0.6667, 0.3333, 0.1873], ["C", 0.8333, 0.6667, 0.1873], ["C", 0.8333, 0.1667, 0.1873], ["Si", 1.0, 0.5, 0.2307], ["Si", 0.1667, 0.8333, 0.2307], ["Si", 0.0, 0.0, 0.2307], ["Si", 0.1667, 0.3333, 0.2307], ["Si", 0.3333, 0.6667, 0.2307], ["Si", 0.3333, 0.1667, 0.2307], ["Si", 0.5, 0.5, 0.2307], ["Si", 0.6667, 0.8333, 0.2307], ["Si", 0.5, 1.0, 0.2307], ["Si", 0.6667, 0.3333, 0.2307], ["Si", 0.8333, 0.6667, 0.2307], ["Si", 0.8333, 0.1667, 0.2307], ["C", 0.1667, 0.6667, 0.2452], ["C", 0.3333, 0.0, 0.2452], ["C", 0.1667, 0.1667, 0.2452], ["C", 0.3333, 0.5, 0.2452], ["C", 0.5, 0.8333, 0.2452], ["C", 0.5, 0.3333, 0.2452], ["C", 0.6667, 0.6667, 0.2452], ["C", 0.8333, 0.0, 0.2452], ["C", 0.6667, 0.1667, 0.2452], ["C", 0.8333, 0.5, 0.2452], ["C", 0.0, 0.8333, 0.2452], ["C", 0.0, 0.3333, 0.2452], ["H", 0.1667, 0.6667, 0.2697], ["H", 0.3333, 0.0, 0.2697], ["H", 0.1667, 0.1667, 0.2697], ["H", 0.3333, 0.5, 0.2697], ["H", 0.5, 0.8333, 0.2697], ["H", 0.5, 0.3333, 0.2697], ["H", 0.6667, 0.6667, 0.2697], ["H", 0.8333, 0.0, 0.2697], ["H", 0.6667, 0.1667, 0.2697], ["H", 0.8333, 0.5, 0.2697], ["H", 0.0, 0.8333, 0.2697], ["H", 0.0, 0.3333, 0.2697], ["O", 0.654, 0.6715, 0.718], ["Sc", 0.0342, 0.5276, 0.8819], ["Sc", 0.283, 0.9901, 0.9307], ["O", 0.833, 0.5039, 0.7181], ["Sc", 0.4874, 0.3346, 0.9319], ["O", 0.7531, 0.3713, 0.8235], ["O", 0.4862, 0.4895, 0.9617], ["Sc", 0.158, 0.187, 0.8806], ["O", 0.4956, 0.9928, 0.6655], ["O", 0.55, 0.9691, 0.7694], ["O", 0.3248, 0.8251, 0.9138], ["O", 0.3547, 0.1179, 0.7787], ["Al", 0.477, 0.118, 0.8687], ["Sc", 0.8601, 0.8332, 0.6963], ["Sc", 0.0128, 0.8516, 0.871], ["O", 0.8117, 0.985, 0.7117], ["O", 0.394, 0.1754, 0.8415], ["Sc", 0.6783, 0.1814, 0.924], ["O", 0.47, 0.1492, 0.9091], ["O", 0.0013, 0.4871, 0.6661], ["O", 0.1688, 0.0081, 0.8966], ["O", 0.9921, 0.9997, 0.9616], ["Sc", 0.3874, 0.7605, 0.8706], ["Sc", 0.0067, 0.3273, 0.9357], ["O", 0.1317, 0.862, 0.8308], ["O", 0.673, 0.0008, 0.9124], ["O", 0.9365, 0.6148, 0.8562], ["Sc", 0.0533, 0.2667, 0.7599], ["O", 0.6807, 0.3494, 0.6658], ["O", 0.6929, 0.2612, 0.7699], ["O", 0.5265, 0.8373, 0.7147], ["Sc", 0.8415, 0.5434, 0.9341], ["O", 0.2439, 0.7857, 0.7857], ["O", 0.2018, 0.6068, 0.8469], ["O", 0.1785, 0.6608, 0.7265], ["Sc", 0.3282, 0.967, 0.8123], ["O", 0.336, 0.3464, 0.9075], ["O", 0.8663, 0.3755, 0.9115], ["O", 0.54, 0.7429, 0.8489], ["O", 0.0042, 0.3338, 0.7178], ["Al", 0.7093, 0.117, 0.7836], ["O", 0.0015, 0.8527, 0.7306], ["O", 0.0325, 0.6759, 0.9125], ["O", 0.1424, 0.1858, 0.7279], ["O", 0.0144, 0.5215, 0.9628], ["O", 0.5112, 0.4517, 0.7909], ["Sc", 0.5118, 0.8495, 0.9373], ["Al", 0.1721, 0.6782, 0.9383], ["O", 0.327, 0.6713, 0.9628], ["Sc", 0.5895, 0.6728, 0.8114], ["O", 0.6688, 0.3411, 0.9596], ["Sc", 0.6351, 0.6763, 0.8833], ["Sc", 0.5185, 0.1649, 0.7408], ["O", 0.358, 0.5447, 0.7172], ["O", 0.1846, 0.8448, 0.6655], ["O", 0.5135, 0.5274, 0.6665], ["Sc", 0.4826, 0.5154, 0.7461], ["Sc", 0.726, 0.4624, 0.8617], ["O", 0.0041, 0.0221, 0.8509], ["Sc", 0.6596, 0.4911, 0.6942], ["Al", 0.3342, 0.9965, 0.6816], ["O", 0.6625, 0.586, 0.8441], ["Sc", 0.0024, 0.6655, 0.7387], ["O", 0.8331, 0.1775, 0.961], ["Sc", 0.8537, 0.977, 0.9283], ["Al", 0.7953, 0.2495, 0.8432], ["O", 0.674, 0.8458, 0.9619], ["Sc", 0.1761, 0.0425, 0.748], ["Sc", 0.3283, 0.2629, 0.8099], ["O", 0.1159, 0.1396, 0.7879], ["O", 0.1736, 0.3547, 0.9631], ["Sc", 0.6892, 0.8804, 0.7512], ["O", 0.1682, 0.5223, 0.9147], ["O", 0.8303, 0.8223, 0.8968], ["O", 0.7638, 0.1035, 0.8212], ["O", 0.3279, 0.0128, 0.7214], ["O", 0.8234, 0.6706, 0.6661], ["O", 0.6532, 0.8337, 0.6655], ["Sc", 0.1754, 0.5181, 0.6952], ["O", 0.4958, 0.6899, 0.7704], ["O", 0.6686, 0.2245, 0.8719], ["Sc", 0.7141, 0.441, 0.7853], ["O", 0.7683, 0.8354, 0.7926], ["O", 0.238, 0.3362, 0.8421], ["O", 0.3396, 0.164, 0.9614], ["O", 0.1156, 0.42, 0.7918], ["Sc", 0.8295, 0.3326, 0.6963], ["Sc", 0.3358, 0.5023, 0.9327], ["O", 0.8524, 0.0995, 0.768], ["O", 0.157, 0.3348, 0.6657], ["O", 0.9787, 0.3494, 0.8526], ["O", 0.6585, 0.1461, 0.7123], ["O", 0.4255, 0.9484, 0.8521], ["O", 0.829, 0.6697, 0.9635], ["O", 0.8217, 0.1548, 0.666], ["O", 0.6637, 0.4948, 0.9047], ["O", 0.3428, 0.1519, 0.6653], ["O", 0.993, 0.997, 0.6658], ["Al", 0.6539, 0.9962, 0.691], ["O", 0.5049, 0.0139, 0.9613], ["Sc", 0.0144, 0.1684, 0.6928], ["Sc", 0.3676, 0.7677, 0.7512], ["Sc", 0.0692, 0.6671, 0.8146], ["O", 0.5384, 0.3664, 0.7311], ["O", 0.3463, 0.6611, 0.6655], ["O", 0.4743, 0.6811, 0.9074], ["Sc", 0.916, 0.0247, 0.8112], ["Al", 0.5002, 0.678, 0.6901], ["Al", 0.144, 0.4245, 0.8311], ["O", 0.1782, 0.8257, 0.9632], ["O", 0.9172, 0.6069, 0.7813], ["O", 0.0036, 0.1749, 0.9088]]}, "structure_after_r2scan": {"lattice_angstrom": [[9.228, 5.328, 0.0], [-9.228, 5.328, 0.0], [0.0, 0.0, 43.655]], "sites_fractional": [["Si", 0.999, 0.4968, 0.6285], ["Si", 0.1672, 0.8317, 0.6283], ["Si", 0.9995, 0.9972, 0.6278], ["Si", 0.165, 0.3317, 0.628], ["Si", 0.3338, 0.6648, 0.6277], ["Si", 0.3343, 0.1644, 0.6285], ["Si", 0.4995, 0.5024, 0.6284], ["Si", 0.6639, 0.8315, 0.6272], ["Si", 0.4982, 0.9972, 0.6271], ["Si", 0.667, 0.3339, 0.6278], ["Si", 0.8318, 0.6658, 0.6281], ["Si", 0.8306, 0.1633, 0.6275], ["C", 0.166, 0.6641, 0.6143], ["C", 0.3332, 0.9983, 0.6128], ["C", 0.1667, 0.1652, 0.6143], ["C", 0.3321, 0.4979, 0.6135], ["C", 0.4989, 0.8319, 0.613], ["C", 0.4998, 0.3345, 0.6145], ["C", 0.6662, 0.6667, 0.6132], ["C", 0.8322, 0.9979, 0.6136], ["C", 0.6652, 0.1656, 0.6138], ["C", 0.834, 0.5002, 0.6138], ["C", 0.9997, 0.8313, 0.614], ["C", 0.9975, 0.3301, 0.6135], ["Si", 0.1665, 0.6661, 0.5706], ["Si", 0.3333, 0.9996, 0.57], ["Si", 0.1667, 0.1664, 0.5705], ["Si", 0.3331, 0.4993, 0.5703], ["Si", 0.4995, 0.8329, 0.5699], ["Si", 0.4998, 0.3337, 0.5706], ["Si", 0.6665, 0.6666, 0.5701], ["Si", 0.8331, 0.9995, 0.5702], ["Si", 0.6663, 0.1666, 0.5702], ["Si", 0.8337, 0.5003, 0.5704], ["Si", 0.9999, 0.8328, 0.5704], ["Si", 0.9993, 0.3326, 0.5703], ["C", 0.1667, 0.5, 0.5558], ["C", 0.3333, 0.8333, 0.5558], ["C", 0.1667, 1.0, 0.5558], ["C", 0.3333, 0.3333, 0.5558], ["C", 0.5, 0.6667, 0.5558], ["C", 0.5, 0.1667, 0.5558], ["C", 0.6667, 0.5, 0.5558], ["C", 0.8333, 0.8333, 0.5558], ["C", 0.6667, 1.0, 0.5558], ["C", 0.8333, 0.3333, 0.5558], ["C", 0.0, 0.6667, 0.5558], ["C", 0.0, 0.1667, 0.5558], ["Si", 0.1667, 0.5, 0.5124], ["Si", 0.3333, 0.8333, 0.5124], ["Si", 0.1667, 1.0, 0.5124], ["Si", 0.3333, 0.3333, 0.5124], ["Si", 0.5, 0.6667, 0.5124], ["Si", 0.5, 0.1667, 0.5124], ["Si", 0.6667, 0.5, 0.5124], ["Si", 0.8333, 0.8333, 0.5124], ["Si", 0.6667, 1.0, 0.5124], ["Si", 0.8333, 0.3333, 0.5124], ["Si", 0.0, 0.6667, 0.5124], ["Si", 0.0, 0.1667, 0.5124], ["C", 0.1667, 0.6667, 0.4979], ["C", 0.3333, 0.0, 0.4979], ["C", 0.1667, 0.1667, 0.4979], ["C", 0.3333, 0.5, 0.4979], ["C", 0.5, 0.8333, 0.4979], ["C", 0.5, 0.3333, 0.4979], ["C", 0.6667, 0.6667, 0.4979], ["C", 0.8333, 0.0, 0.4979], ["C", 0.6667, 0.1667, 0.4979], ["C", 0.8333, 0.5, 0.4979], ["C", 0.0, 0.8333, 0.4979], ["C", 0.0, 0.3333, 0.4979], ["Si", 0.1667, 0.6667, 0.4547], ["Si", 0.3333, 0.0, 0.4547], ["Si", 0.1667, 0.1667, 0.4547], ["Si", 0.3333, 0.5, 0.4547], ["Si", 0.5, 0.8333, 0.4547], ["Si", 0.5, 0.3333, 0.4547], ["Si", 0.6667, 0.6667, 0.4547], ["Si", 0.8333, 0.0, 0.4547], ["Si", 0.6667, 0.1667, 0.4547], ["Si", 0.8333, 0.5, 0.4547], ["Si", 0.0, 0.8333, 0.4547], ["Si", 0.0, 0.3333, 0.4547], ["C", 1.0, 0.5, 0.4404], ["C", 0.1667, 0.8333, 0.4404], ["C", 0.0, 0.0, 0.4404], ["C", 0.1667, 0.3333, 0.4404], ["C", 0.3333, 0.6667, 0.4404], ["C", 0.3333, 0.1667, 0.4404], ["C", 0.5, 0.5, 0.4404], ["C", 0.6667, 0.8333, 0.4404], ["C", 0.5, 1.0, 0.4404], ["C", 0.6667, 0.3333, 0.4404], ["C", 0.8333, 0.6667, 0.4404], ["C", 0.8333, 0.1667, 0.4404], ["Si", 1.0, 0.5, 0.397], ["Si", 0.1667, 0.8333, 0.397], ["Si", 0.0, 0.0, 0.397], ["Si", 0.1667, 0.3333, 0.397], ["Si", 0.3333, 0.6667, 0.397], ["Si", 0.3333, 0.1667, 0.397], ["Si", 0.5, 0.5, 0.397], ["Si", 0.6667, 0.8333, 0.397], ["Si", 0.5, 1.0, 0.397], ["Si", 0.6667, 0.3333, 0.397], ["Si", 0.8333, 0.6667, 0.397], ["Si", 0.8333, 0.1667, 0.397], ["C", 0.1667, 0.6667, 0.3826], ["C", 0.3333, 0.0, 0.3826], ["C", 0.1667, 0.1667, 0.3826], ["C", 0.3333, 0.5, 0.3826], ["C", 0.5, 0.8333, 0.3826], ["C", 0.5, 0.3333, 0.3826], ["C", 0.6667, 0.6667, 0.3826], ["C", 0.8333, 0.0, 0.3826], ["C", 0.6667, 0.1667, 0.3826], ["C", 0.8333, 0.5, 0.3826], ["C", 0.0, 0.8333, 0.3826], ["C", 0.0, 0.3333, 0.3826], ["H", 0.1667, 0.6667, 0.3581], ["H", 0.3333, 0.0, 0.3581], ["H", 0.1667, 0.1667, 0.3581], ["H", 0.3333, 0.5, 0.3581], ["H", 0.5, 0.8333, 0.3581], ["H", 0.5, 0.3333, 0.3581], ["H", 0.6667, 0.6667, 0.3581], ["H", 0.8333, 0.0, 0.3581], ["H", 0.6667, 0.1667, 0.3581], ["H", 0.8333, 0.5, 0.3581], ["H", 0.0, 0.8333, 0.3581], ["H", 0.0, 0.3333, 0.3581], ["Si", 0.002, 0.5035, 0.0008], ["Si", 0.1671, 0.8322, 0.0008], ["Si", 0.9993, 0.0001, 0.9985], ["Si", 0.1681, 0.3353, 0.0005], ["Si", 0.3325, 0.6672, 0.0013], ["Si", 0.3328, 0.1657, 0.9992], ["Si", 0.4996, 0.4996, 0.9997], ["Si", 0.6698, 0.8351, 0.9996], ["Si", 0.5006, 0.0036, 0.9993], ["Si", 0.6674, 0.3349, 0.9986], ["Si", 0.8335, 0.6693, 0.0002], ["Si", 0.8323, 0.1673, 0.9995], ["C", 0.1674, 0.6672, 0.0155], ["C", 0.3335, 0.0005, 0.0142], ["C", 0.1672, 0.1674, 0.0135], ["C", 0.3347, 0.5016, 0.0146], ["C", 0.501, 0.8355, 0.0135], ["C", 0.5005, 0.3332, 0.0135], ["C", 0.6655, 0.667, 0.0141], ["C", 0.8341, 0.002, 0.0141], ["C", 0.6669, 0.1688, 0.0136], ["C", 0.8331, 0.5003, 0.0139], ["C", 0.0014, 0.835, 0.0141], ["C", 0.9996, 0.3341, 0.014], ["Si", 0.1666, 0.6666, 0.0582], ["Si", 0.3334, 0.0002, 0.0575], ["Si", 0.1666, 0.1664, 0.0571], ["Si", 0.3338, 0.5003, 0.0578], ["Si", 0.5003, 0.8339, 0.0573], ["Si", 0.5002, 0.3332, 0.0572], ["Si", 0.6662, 0.6666, 0.0574], ["Si", 0.8335, 0.0004, 0.0573], ["Si", 0.6666, 0.1671, 0.0573], ["Si", 0.8329, 0.4996, 0.0574], ["Si", 0.0003, 0.8338, 0.0574], ["Si", 0.9996, 0.3331, 0.0575], ["C", 0.1667, 0.5, 0.072], ["C", 0.3333, 0.8333, 0.072], ["C", 0.1667, 1.0, 0.072], ["C", 0.3333, 0.3333, 0.072], ["C", 0.5, 0.6667, 0.072], ["C", 0.5, 0.1667, 0.072], ["C", 0.6667, 0.5, 0.072], ["C", 0.8333, 0.8333, 0.072], ["C", 0.6667, 1.0, 0.072], ["C", 0.8333, 0.3333, 0.072], ["C", 0.0, 0.6667, 0.072], ["C", 0.0, 0.1667, 0.072], ["Si", 0.1667, 0.5, 0.1154], ["Si", 0.3333, 0.8333, 0.1154], ["Si", 0.1667, 1.0, 0.1154], ["Si", 0.3333, 0.3333, 0.1154], ["Si", 0.5, 0.6667, 0.1154], ["Si", 0.5, 0.1667, 0.1154], ["Si", 0.6667, 0.5, 0.1154], ["Si", 0.8333, 0.8333, 0.1154], ["Si", 0.6667, 1.0, 0.1154], ["Si", 0.8333, 0.3333, 0.1154], ["Si", 0.0, 0.6667, 0.1154], ["Si", 0.0, 0.1667, 0.1154], ["C", 0.1667, 0.6667, 0.1298], ["C", 0.3333, 0.0, 0.1298], ["C", 0.1667, 0.1667, 0.1298], ["C", 0.3333, 0.5, 0.1298], ["C", 0.5, 0.8333, 0.1298], ["C", 0.5, 0.3333, 0.1298], ["C", 0.6667, 0.6667, 0.1298], ["C", 0.8333, 0.0, 0.1298], ["C", 0.6667, 0.1667, 0.1298], ["C", 0.8333, 0.5, 0.1298], ["C", 0.0, 0.8333, 0.1298], ["C", 0.0, 0.3333, 0.1298], ["Si", 0.1667, 0.6667, 0.173], ["Si", 0.3333, 0.0, 0.173], ["Si", 0.1667, 0.1667, 0.173], ["Si", 0.3333, 0.5, 0.173], ["Si", 0.5, 0.8333, 0.173], ["Si", 0.5, 0.3333, 0.173], ["Si", 0.6667, 0.6667, 0.173], ["Si", 0.8333, 0.0, 0.173], ["Si", 0.6667, 0.1667, 0.173], ["Si", 0.8333, 0.5, 0.173], ["Si", 0.0, 0.8333, 0.173], ["Si", 0.0, 0.3333, 0.173], ["C", 1.0, 0.5, 0.1873], ["C", 0.1667, 0.8333, 0.1873], ["C", 0.0, 0.0, 0.1873], ["C", 0.1667, 0.3333, 0.1873], ["C", 0.3333, 0.6667, 0.1873], ["C", 0.3333, 0.1667, 0.1873], ["C", 0.5, 0.5, 0.1873], ["C", 0.6667, 0.8333, 0.1873], ["C", 0.5, 1.0, 0.1873], ["C", 0.6667, 0.3333, 0.1873], ["C", 0.8333, 0.6667, 0.1873], ["C", 0.8333, 0.1667, 0.1873], ["Si", 1.0, 0.5, 0.2307], ["Si", 0.1667, 0.8333, 0.2307], ["Si", 0.0, 0.0, 0.2307], ["Si", 0.1667, 0.3333, 0.2307], ["Si", 0.3333, 0.6667, 0.2307], ["Si", 0.3333, 0.1667, 0.2307], ["Si", 0.5, 0.5, 0.2307], ["Si", 0.6667, 0.8333, 0.2307], ["Si", 0.5, 1.0, 0.2307], ["Si", 0.6667, 0.3333, 0.2307], ["Si", 0.8333, 0.6667, 0.2307], ["Si", 0.8333, 0.1667, 0.2307], ["C", 0.1667, 0.6667, 0.2452], ["C", 0.3333, 0.0, 0.2452], ["C", 0.1667, 0.1667, 0.2452], ["C", 0.3333, 0.5, 0.2452], ["C", 0.5, 0.8333, 0.2452], ["C", 0.5, 0.3333, 0.2452], ["C", 0.6667, 0.6667, 0.2452], ["C", 0.8333, 0.0, 0.2452], ["C", 0.6667, 0.1667, 0.2452], ["C", 0.8333, 0.5, 0.2452], ["C", 0.0, 0.8333, 0.2452], ["C", 0.0, 0.3333, 0.2452], ["H", 0.1667, 0.6667, 0.2697], ["H", 0.3333, 0.0, 0.2697], ["H", 0.1667, 0.1667, 0.2697], ["H", 0.3333, 0.5, 0.2697], ["H", 0.5, 0.8333, 0.2697], ["H", 0.5, 0.3333, 0.2697], ["H", 0.6667, 0.6667, 0.2697], ["H", 0.8333, 0.0, 0.2697], ["H", 0.6667, 0.1667, 0.2697], ["H", 0.8333, 0.5, 0.2697], ["H", 0.0, 0.8333, 0.2697], ["H", 0.0, 0.3333, 0.2697], ["O", 0.6503, 0.6653, 0.7174], ["Sc", 0.0341, 0.521, 0.8824], ["Sc", 0.2824, 0.9848, 0.9311], ["O", 0.8292, 0.4974, 0.7176], ["Sc", 0.4855, 0.3289, 0.9323], ["O", 0.7665, 0.3687, 0.8245], ["O", 0.485, 0.4854, 0.9618], ["Sc", 0.1541, 0.1796, 0.8809], ["O", 0.4938, 0.9905, 0.6656], ["O", 0.5491, 0.9567, 0.7698], ["O", 0.3234, 0.8188, 0.914], ["O", 0.3474, 0.1054, 0.7786], ["Al", 0.4768, 0.1099, 0.8689], ["Sc", 0.8569, 0.8292, 0.6959], ["Sc", 0.013, 0.845, 0.8709], ["O", 0.809, 0.9809, 0.7118], ["O", 0.398, 0.1674, 0.8407], ["Sc", 0.6763, 0.1753, 0.9251], ["O", 0.4687, 0.1435, 0.9091], ["O", 0.9994, 0.4842, 0.666], ["O", 0.1687, 0.0027, 0.8965], ["O", 0.9912, 0.9966, 0.9617], ["Sc", 0.3867, 0.7515, 0.871], ["Sc", 0.0049, 0.3201, 0.9359], ["O", 0.1326, 0.8544, 0.8307], ["O", 0.672, 0.9961, 0.9127], ["O", 0.9372, 0.6106, 0.8569], ["Sc", 0.049, 0.2595, 0.7598], ["O", 0.6781, 0.3445, 0.6655], ["O", 0.6778, 0.2494, 0.772], ["O", 0.5234, 0.8314, 0.7147], ["Sc", 0.8417, 0.5386, 0.9348], ["O", 0.2444, 0.7744, 0.7864], ["O", 0.1999, 0.5973, 0.8472], ["O", 0.1744, 0.6533, 0.7267], ["Sc", 0.3291, 0.9573, 0.8122], ["O", 0.334, 0.3409, 0.9078], ["O", 0.8648, 0.3699, 0.9115], ["O", 0.5347, 0.7271, 0.8489], ["O", 0.0017, 0.3285, 0.7176], ["Al", 0.704, 0.1086, 0.7842], ["O", 0.9959, 0.8448, 0.7305], ["O", 0.0326, 0.6699, 0.9129], ["O", 0.1383, 0.1787, 0.7278], ["O", 0.0137, 0.5176, 0.9628], ["O", 0.5084, 0.4413, 0.7903], ["Sc", 0.5107, 0.8444, 0.9376], ["Al", 0.1714, 0.673, 0.9389], ["O", 0.3256, 0.6673, 0.9629], ["Sc", 0.5859, 0.6614, 0.8113], ["O", 0.6682, 0.3376, 0.9598], ["Sc", 0.6328, 0.6641, 0.8832], ["Sc", 0.5137, 0.162, 0.7404], ["O", 0.3555, 0.5411, 0.717], ["O", 0.1822, 0.8426, 0.6654], ["O", 0.5111, 0.5247, 0.6662], ["Sc", 0.4797, 0.5075, 0.7452], ["Sc", 0.7278, 0.454, 0.8625], ["O", 0.0037, 0.0144, 0.8506], ["Sc", 0.6567, 0.4865, 0.6932], ["Al", 0.3318, 0.9939, 0.6813], ["O", 0.6616, 0.5727, 0.8432], ["Sc", 0.9968, 0.6569, 0.7385], ["O", 0.8313, 0.1749, 0.9613], ["Sc", 0.8512, 0.9674, 0.9285], ["Al", 0.7978, 0.2401, 0.8444], ["O", 0.6728, 0.8417, 0.962], ["Sc", 0.17, 0.0334, 0.7477], ["Sc", 0.3254, 0.2513, 0.8095], ["O", 0.1117, 0.131, 0.7875], ["O", 0.1718, 0.3503, 0.9631], ["Sc", 0.6854, 0.8743, 0.7514], ["O", 0.1677, 0.5171, 0.9151], ["O", 0.8276, 0.8138, 0.8963], ["O", 0.7615, 0.0952, 0.8215], ["O", 0.3244, 0.008, 0.7211], ["O", 0.8208, 0.6669, 0.6659], ["O", 0.6511, 0.8311, 0.6655], ["Sc", 0.1729, 0.514, 0.6946], ["O", 0.4929, 0.679, 0.7704], ["O", 0.6679, 0.218, 0.872], ["Sc", 0.7129, 0.4344, 0.7878], ["O", 0.7646, 0.828, 0.7927], ["O", 0.2368, 0.326, 0.8418], ["O", 0.3387, 0.1594, 0.9614], ["O", 0.1112, 0.4103, 0.7924], ["Sc", 0.8268, 0.3272, 0.6957], ["Sc", 0.3349, 0.4972, 0.9332], ["O", 0.8484, 0.0941, 0.7681], ["O", 0.1547, 0.3313, 0.6655], ["O", 0.9809, 0.3382, 0.8542], ["O", 0.657, 0.1415, 0.7129], ["O", 0.4263, 0.94, 0.8525], ["O", 0.8294, 0.667, 0.9634], ["O", 0.8189, 0.1512, 0.666], ["O", 0.6625, 0.4888, 0.9049], ["O", 0.3407, 0.1494, 0.6653], ["O", 0.99, 0.9934, 0.6657], ["Al", 0.651, 0.9918, 0.6911], ["O", 0.5042, 0.0101, 0.9613], ["Sc", 0.0125, 0.1648, 0.6925], ["Sc", 0.3641, 0.7553, 0.7512], ["Sc", 0.0682, 0.6581, 0.8148], ["O", 0.5331, 0.3589, 0.7294], ["O", 0.3442, 0.6584, 0.6654], ["O", 0.4761, 0.6761, 0.9076], ["Sc", 0.9133, 0.0183, 0.8111], ["Al", 0.4981, 0.674, 0.6896], ["Al", 0.1427, 0.4152, 0.8316], ["O", 0.178, 0.8216, 0.9633], ["O", 0.9155, 0.5983, 0.7814], ["O", 0.0001, 0.166, 0.9091]]}, "definitions": "The barrier for holes is the channel's valence edge less the insulator's, and that for electrons is the insulator's conduction edge less the channel's. By our own rule, the glass's valence edge passes over one filled level for every 20 anions, which in oxides usually puts it 0.2 to 0.7 eV under the highest, and with nitrogen can put it further. Its conduction edge passes over up to as many empty levels that are spread over fewer than ten atoms.", "run_times": ["r²SCAN and HSE06 on the channel's crystal (8 atoms): 8 s on 16 vCPUs (Intel Xeon).", "melt, quench and vibrations of the glass with PET-MAD, 6 runs (110 atoms): 2,242 to 2,596 s each on 4 vCPUs (AMD EPYC).", "r²SCAN relaxation of the glass in the DFT code, 6 runs (110 atoms): 73 to 520 s each on 16 vCPUs (AMD EPYC, Intel Xeon).", "levels of the glass in the DFT code, once with HSE06 and twice with dielectric-dependent PBE0, 6 runs (110 atoms): 226 to 497 s each on 16 vCPUs (AMD EPYC, Intel Xeon).", "melt and quench of the insulator on the channel with PET-MAD, 10 runs (280 atoms): 595 to 3,584 s each on 16 vCPUs (AMD EPYC, Intel Xeon).", "r²SCAN relaxation of the stack in the DFT code, 10 runs (376 atoms): 177 to 753 s each on 16 vCPUs (AMD EPYC, Intel Xeon)."]}